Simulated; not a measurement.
{"formula": "Cs2LaBiSe4", "space_group": "P2/m", "property": "spin–orbit splittings at the band edges", "method": {"name": "r²SCAN with spin–orbit coupling", "program": "dft", "known_error": "In our tests on 11 semiconductors with no atom heavier than tellurium, r²SCAN's split-off energies were typically 5% under the measured ones (in Carrier and Wei, arXiv:cond-mat/0403409), while its gaps are usually too narrow, and its spin splittings have had only one test against measurement (Sakano et al., arXiv:1205.3005)."}, "notes": ["The bands, and so the gap, were made self-consistent with spin–orbit coupling, with no atom moved.", "The crystal has an inversion, which with time reversal keeps every level twofold, so no band's spins are split.", "Coordinates of k are in the reciprocal axes of the conventional cell.", "The remaining notes are on the crystal's structure and ground state.", "Without spin–orbit coupling, the gap in r²SCAN+rVV10 of a compound of Pb, Bi or Po can be far wider than the real one, as it is in PbTe and Bi₂Te₃.", "With spin–orbit coupling a gap in r²SCAN+rVV10 is usually too narrow, so it needn't be nearer the real one than the gap without."], "values": {"r²SCAN_gap_without_the_coupling_eV": 2.04, "r²SCAN_gap_with_the_coupling_eV": 1.58, "valence_top_at": "zone-boundary point k = (0, 0.5, 0.5)", "conduction_bottom_at": "zone-boundary point k = (0, 0, 0.5)", "valence_spin_splitting_meV": 0, "valence_spin_splitting_coefficient_α_eV_Å": 0, "conduction_spin_splitting_meV": 0, "conduction_spin_splitting_coefficient_α_eV_Å": 0}, "structure": {"cell": {"a": 7.588, "b": 4.385, "c": 8.707, "beta": 106.9}, "sites": [["Cs", "1a", 0, 0, 0], ["Cs", "1e", 0.5, 0.5, 0], ["La", "1f", 0, 0.5, 0.5], ["Bi", "1g", 0.5, 0, 0.5], ["Se", "2m", 0.2353, 0, 0.6942], ["Se", "2n", 0.2728, 0.5, 0.3066]], "relaxed_in": "r²SCAN+rVV10", "starting_structure": "a calculated one from the Alexandria database"}, "ground_state": {"method": "r²SCAN+rVV10", "program": "dft", "energy_above_hull_meV_per_atom": 3, "magnetic_order": "none"}, "notes_on_the_results": {"notes": ["Without the coupling, neither edge is a threefold level that lies clear of the other bands, so no split-off energy is given."]}, "run_times": {"this_property": ["r²SCAN single point, 2 runs (8 atoms): 14 s (36 k-points) and 28 s (140 k-points) on 4 vCPUs (Intel Xeon).", "r²SCAN single point with band energies (8 atoms, 36 k-points, bands at 97 k-points): 9 s on 16 vCPUs (Intel Xeon).", "r²SCAN single point with band energies (8 atoms, 36 k-points, bands at 34 k-points): 18 s on 4 vCPUs (Intel Xeon).", "r²SCAN+SOC single point with band energies (8 atoms, 36 k-points, with a search for the band edges over many further k-points): 19 s on 16 vCPUs (Intel Xeon).", "Together these used 11 vCPU-minutes."]}}